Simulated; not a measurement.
{"fragment": "CH3I", "formula": "CH3I", "face": "tetragonal WSi₂(112)", "about": "Part of a network of reactions for the thermal atomic layer deposition of WSi2 on itself. The slab was cut from the crystal at rev-vdW-DF2's lattice (a = 3.226, c = 7.858 Å), and is 8.4 Å thick, with its lowest 57% of atoms held and Si outermost. In rev-vdW-DF2 it had the lowest surface energy of 19 endings of 9 low-index faces that aren't polar, each in its smallest cell, at chemical potentials midway between those of the film's equilibria with its two neighbouring solids. In rev-vdW-DF2's tests of this slab with Cl, CO and an adatom, a finer k-mesh than the energies' moved an energy of adsorption by up to 0.005 eV (0.3%), a wider cell (where the site was the same) by 0.04 eV (2.4%), and more held layers by 0.09 eV (5.5%), where the percentages are of those energies' mean size. Its outer atoms shift off their symmetric places, in patterns that lie within 0.02 eV a cell of one another. The film is taken to be this form of the crystal, though it may grow in another, or be amorphous.", "method": "Plane-wave PAW DFT. rev-vdW-DF2 made the structures and vibrations, from starts that learned potentials proposed, and r²SCAN+rVV10, optB88-vdW and RPBE are single points on those structures. optB88-vdW is close kin to rev-vdW-DF2, so their agreement shows little, and RPBE has no dispersion, so it binds large fragments too weakly. A star marks what is adsorbed. Each fragment is alone in its cell on a clean face, where a film that grows is crowded and rough. Energies are electronic, with no zero-point energy unless they say so. The slab is W24Si60, with its lowest 48 atoms held, in a cell of 1.24 nm² by 25 Å, with a dipole correction. Its k-mesh is 2×2 shifted for structures and 3×3 for energies, which are extrapolated from a Gaussian smearing of 0.2 eV. Each energy had a search for lower electronic states. rev-vdW-DF2's also tested for a magnet, and the other methods have spin only where it found one. Free molecules and solids were relaxed in rev-vdW-DF2 too, in cells and meshes of their own, and each method has one cutoff for them and the slab. Atoms count as bonded within 1.22 times the sum of their covalent radii plus 0.1 Å, and hollows of different stacking aren't told apart. Wavenumbers are with the slab held still, so by the reduced mass the stretch of a bond to one of its atoms is too low, by up to about half where that atom is much the lighter.", "search": "The learned potential PET-MAD relaxed 40 starts, which were made by docking it at random sites. It then tried 16 changes to the lowest. Another learned potential relaxed 96 more starts. DFT relaxed 5 of the proposed structures.", "known_errors": ["Against 9 binding energies of H, O and small molecules on Ru, Rh and Ir, derived from measurements, the mean absolute error was 0.33 eV (29% of the mean size) in rev-vdW-DF2, 0.49 (43%) in r²SCAN+rVV10, 0.33 (29%) in optB88-vdW and 0.29 (25%) in RPBE. In rev-vdW-DF2, all of them were too strong. RPBE's error is mostly that of NH₃ and two alkanes, which it binds too weakly or not at all. In rev-vdW-DF2, 7 differences between them of over 0.2 eV (0.61 on average) were 25% off, and 100% had the right sign. So rev-vdW-DF2 missed our pass mark (0.2 eV and 25%, with differences under 50% off and 85% right in sign). Trends between faces are barely tested. No measured case had a halogen, a precursor or a large ligand, or was on Mo or a compound.", "A random 75 early fragments were searched again, about three times as hard and from another seed. In rev-vdW-DF2 that found a state over 0.1 eV lower (3% of a mean formation energy) in 6 of them, by at most 0.8 eV. The larger ones among them had had about 50 to 65 starts on PET-MAD, where later ones have 112."], "adsorption_energy_eV": {"reaction": "CH3I(g) → CH3I*", "rev-vdW-DF2": -0.53, "r²SCAN+rVV10": -0.6, "optB88-vdW": -0.57, "RPBE": -0.01, "range": "0.59 eV, 138% of their mean size (0.07 eV without RPBE)", "signs": "too near zero to tell"}, "formation_energy_eV": {"reaction": "CH4(g) + HI(g) → CH3I* + H2(g)", "rev-vdW-DF2": 0.13, "r²SCAN+rVV10": 0.13, "optB88-vdW": 0.07, "RPBE": 0.72, "range": "0.65 eV, 248% of their mean size (0.06 eV without RPBE)", "signs": "agree"}, "desorption": {"about": "Whole, by detailed balance with an ideal gas, assuming that every collision sticks with no barrier, on 15 sites a nm². It may react sooner. The adsorbate's atoms vibrate harmonically on a rigid slab, with imaginary modes and those under 50 cm⁻¹ raised to that, which understates the entropy of what is loosely bound.", "°C": [200, 300, 400], "rev-vdW-DF2_zero_point_change_on_adsorbing_eV": 0.02, "free_energy_of_adsorption_at_10_Pa_eV": {"rev-vdW-DF2": [0.56, 0.78, 0.99], "r²SCAN+rVV10": [0.49, 0.71, 0.92], "optB88-vdW": [0.53, 0.74, 0.95]}, "log10_rate_constant_per_s": {"rev-vdW-DF2": [9.8, 10.6, 11.1], "r²SCAN+rVV10": [9.1, 10.0, 10.6], "optB88-vdW": [9.5, 10.3, 10.9], "range": [0.7, 0.6, 0.5]}, "unbound_at_this_structure_or_too_weakly_bound_for_a_rate_in": ["RPBE"]}, "in_rev-vdW-DF2": {"bonded": "I to 1 Si", "bonds_to_the_slab_Å": {"I5–Si(s)": [2.97]}, "own_bonds_Å": {"C1–H2": 1.1, "C1–H3": 1.09, "C1–H4": 1.09, "C1–I5": 2.16}, "bader_charge_e": 0.11, "bader_charges_e": {"C1": -0.17, "H2": 0.07, "H3": 0.06, "H4": 0.06, "I5": 0.09}, "work_function_eV": {"clean": 4.63, "with_it": 4.03}, "largest_move_of_a_slab_atom_Å": 0.1, "wavenumbers_cm-1": "17 31 40 50 67 122 505 874 886 1230 1394 1405 2962 3073 3102", "poses_and_their_eV_above_it_on_the_structures_mesh": [["I to 1 Si", 0.0], ["I to 1 Si", 0.03]], "structure_Å": "C1 0.00 0.00 2.86; H2 0.81 0.13 2.14; H3 0.29 0.29 3.87; H4 -0.92 0.49 2.53; I5 -0.41 -2.12 2.89; Si(s) -0.03 -2.20 -0.06"}, "run_times": ["a search for a fragment's poses with the learned potential PET-MAD (89 atoms): 210 s on 16 vCPUs (Intel Xeon).", "relaxations with a learned potential, and not DFT (89 atoms): 8 s on one shared H100.", "rev-vdW-DF2 relaxation of a slab, 6 runs (84 to 89 atoms): 26 to 280 s each on 16 vCPUs (AMD EPYC, Intel Xeon).", "rev-vdW-DF2 single point on a slab, with a search for lower electronic states, 3 runs (84 to 89 atoms): 16 to 552 s each on 16 vCPUs (AMD EPYC, Intel Xeon).", "r²SCAN+rVV10 single point on a slab, with a search for lower electronic states, 2 runs (84 to 89 atoms): 82 to 119 s each on 16 vCPUs (AMD EPYC).", "optB88-vdW single point on a slab, with a search for lower electronic states, 2 runs (84 to 89 atoms): 29 to 36 s each on 16 vCPUs (AMD EPYC).", "RPBE single point on a slab, with a search for lower electronic states, 2 runs (84 to 89 atoms): 19 to 32 s each on 16 vCPUs (AMD EPYC).", "rev-vdW-DF2 force constants of an adsorbate by finite differences in the DFT code (89 atoms): 337 s on 16 vCPUs (AMD EPYC)."]}